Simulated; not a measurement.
{"material": "amorphous Al₀.₆Zn₀.₄O₁.₃ on 4H-SiC", "family": "amorphous insulators on GaN and silicon carbide", "design": {"channel": "4H-SiC", "host": "Al", "guest": "Zn", "share": 0.4, "nitrogen": 0}, "what": "one cell of amorphous Al₀.₆Zn₀.₄O₁.₃", "formula": "Al34Zn23O74", "method": "Quenched from the melt with the learned potential PET-MAD, which also gave the vibrations, and relaxed with its cell in r²SCAN (our DFT code). The gap with vibrations is from one snapshot, so its difference from the gap at rest is noisy. A gap is at Γ. It passes over one filled level for every 20 anions, and up to as many empty ones that are spread over fewer than ten atoms. The optical permittivity is from r²SCAN in VASP.", "check_against_measurements": {"summary": "Barriers for holes were compared with 18 photoemission values from three groups, mostly of simple oxides on GaN. A change of insulator within one group's values was 0.63 eV off, against 1.03 eV for predicting no change, but among the metal oxides alone it was hardly better than predicting no change. Barriers for electrons failed the same check (1.6 eV off, no better than no change), and oxynitrides, the interface's own dipole and the other properties are unchecked.", "properties": {"barrier for holes": {"bar": "missed, with an error in a change of 0.63 eV, where 0.5 was allowed and predicting no change gives 1.03", "least_change_taken_as_resolved": "0.65 eV"}}, "failed": {"barrier for electrons": "an error in a change of 1.63 eV, against a bar of 0.50 and 1.60 for predicting no change"}}, "known_limit": "Against 12 measured cases on GaN and SiC, ten of this method's conduction edges were within about 0.8 eV, as often high as low. MgO's was about 3 eV too low, and that of an oxide of Al and Ti 1.5 eV too high. So a change in the barrier for electrons between insulators was no better than predicting none.", "caveats": ["By our own rule, a cell is partly crystallised if its cations' strongest Bragg peak is over half a perfect crystal's. Glassy ones have 0.15 to 0.4 of it, and some lie between.", "The hybrid's gaps of these glasses can miss those of real films by about 2 eV either way. Silica's is 9.9 eV against a measured 8.9 (Afanas'ev and Stesmans, 2000), and MgO's barriers on GaN are 2.3 eV for holes and 0.1 for electrons, against a measured 1.2 and 2.8 (Supardan and colleagues, 2019)."], "quench_ps": 14.7, "partly_crystallised": false, "density_g_cm3": 3.576, "optical_permittivity_zz": 2.877, "gap_ev": {"r2scan": 2.828, "hse06": 4.049, "dielectric_dependent_pbe0": 5.762, "dielectric_dependent_pbe0_with_vibrations": 5.487}, "cations": {"Al": {"anions_around": 4.206, "median_bond_angstrom": 1.779}, "Zn": {"anions_around": 3.783, "median_bond_angstrom": 1.971}}, "largest_force_left_ev_angstrom": 0.028, "structure_from_learned_potential": {"lattice_angstrom": [[11.866, 0.0, 0.0], [0.0, 11.866, 0.0], [0.0, 0.0, 11.866]], "sites_fractional": [["O", 0.2372, 0.5538, 0.8815], ["O", 0.9782, 0.9428, 0.6056], ["O", 0.0398, 0.6727, 0.8338], ["Al", 0.672, 0.3779, 0.8098], ["Al", 0.9394, 0.1014, 0.2421], ["Zn", 0.3654, 0.2013, 0.3904], ["O", 0.995, 0.8904, 0.8903], ["O", 0.794, 0.0799, 0.2689], ["Al", 0.3204, 0.3073, 0.6406], ["O", 0.1729, 0.1718, 0.1264], ["Al", 0.1024, 0.7911, 0.9044], ["Zn", 0.2939, 0.9322, 0.3898], ["O", 0.3923, 0.2792, 0.2415], ["Al", 0.5126, 0.2243, 0.1781], ["Zn", 0.4907, 0.6558, 0.8976], ["O", 0.2668, 0.8202, 0.5859], ["Zn", 0.5276, 0.3802, 0.5174], ["Zn", 0.2137, 0.8706, 0.157], ["O", 0.0185, 0.0388, 0.3468], ["Al", 0.8911, 0.4346, 0.7097], ["Al", 0.7773, 0.0296, 0.1242], ["Al", 0.9129, 0.357, 0.3177], ["O", 0.5657, 0.8092, 0.9169], ["Zn", 0.2174, 0.586, 0.3195], ["O", 0.7776, 0.3156, 0.2825], ["O", 0.6505, 0.861, 0.3184], ["Al", 0.746, 0.0534, 0.7686], ["O", 0.6719, 0.1301, 0.6681], ["O", 0.7282, 0.9037, 0.0759], ["O", 0.7572, 0.8411, 0.5392], ["O", 0.6005, 0.5242, 0.8834], ["O", 0.9291, 0.0353, 0.1095], ["O", 0.6462, 0.6848, 0.7088], ["O", 0.3713, 0.1715, 0.6891], ["O", 0.3055, 0.5688, 0.1932], ["Zn", 0.2865, 0.068, 0.7767], ["O", 0.5654, 0.2846, 0.8778], ["Al", 0.7142, 0.1977, 0.3526], ["Zn", 0.9341, 0.6256, 0.353], ["Al", 0.1571, 0.2053, 0.9869], ["O", 0.922, 0.3675, 0.0651], ["O", 0.6197, 0.343, 0.6715], ["Al", 0.6419, 0.7174, 0.2587], ["Al", 0.7098, 0.247, 0.5847], ["O", 0.0295, 0.156, 0.5738], ["O", 0.1853, 0.3359, 0.9184], ["O", 0.235, 0.7892, 0.8298], ["O", 0.6019, 0.3221, 0.1063], ["O", 0.7708, 0.7074, 0.9193], ["Al", 0.9231, 0.2483, 0.5324], ["O", 0.9448, 0.4914, 0.2614], ["Zn", 0.5246, 0.207, 0.7277], ["O", 0.8459, 0.3129, 0.6398], ["O", 0.7434, 0.9035, 0.7608], ["Al", 0.7117, 0.6129, 0.8239], ["Zn", 0.0636, 0.5283, 0.9041], ["O", 0.4864, 0.1371, 0.0528], ["O", 0.4103, 0.9766, 0.8768], ["Zn", 0.5359, 0.4133, 0.9931], ["O", 0.8906, 0.7263, 0.6833], ["O", 0.5129, 0.539, 0.5338], ["Al", 0.1415, 0.2468, 0.2449], ["O", 0.8096, 0.1778, 0.475], ["O", 0.9818, 0.4011, 0.8276], ["Al", 0.0256, 0.4499, 0.1413], ["O", 0.9807, 0.5213, 0.6345], ["O", 0.6197, 0.6948, 0.1169], ["O", 0.9894, 0.2409, 0.2576], ["Al", 0.0264, 0.6545, 0.6847], ["Al", 0.666, 0.8281, 0.6573], ["O", 0.6319, 0.058, 0.8732], ["O", 0.3845, 0.6882, 0.014], ["Al", 0.3059, 0.4198, 0.8896], ["Zn", 0.0903, 0.452, 0.5277], ["O", 0.9747, 0.3578, 0.4509], ["Zn", 0.7671, 0.3057, 0.1185], ["O", 0.7797, 0.3034, 0.8838], ["Zn", 0.2274, 0.6238, 0.0511], ["Zn", 0.1246, 0.3405, 0.768], ["O", 0.3563, 0.3919, 0.7566], ["Al", 0.3705, 0.056, 0.0037], ["Al", 0.0031, 0.0584, 0.6904], ["Al", 0.1384, 0.9031, 0.6105], ["O", 0.1502, 0.39, 0.2064], ["O", 0.7342, 0.1515, 0.0534], ["O", 0.1839, 0.6123, 0.6597], ["O", 0.5903, 0.1437, 0.2762], ["Zn", 0.5525, 0.9923, 0.3243], ["O", 0.1726, 0.3398, 0.6213], ["O", 0.3807, 0.3157, 0.5067], ["O", 0.515, 0.6583, 0.3069], ["Al", 0.6135, 0.1751, 0.9703], ["Al", 0.7698, 0.8141, 0.3957], ["O", 0.4159, 0.6536, 0.7463], ["Al", 0.6785, 0.7841, 0.0126], ["Zn", 0.054, 0.8834, 0.3641], ["O", 0.0768, 0.5552, 0.0586], ["O", 0.7664, 0.6789, 0.3311], ["O", 0.314, 0.6456, 0.4433], ["Zn", 0.9648, 0.0362, 0.9488], ["O", 0.1565, 0.7791, 0.0407], ["Zn", 0.4129, 0.8579, 0.6167], ["O", 0.8908, 0.0836, 0.7821], ["O", 0.1714, 0.9833, 0.4889], ["O", 0.1007, 0.5953, 0.4299], ["O", 0.0696, 0.7642, 0.576], ["O", 0.2589, 0.1178, 0.9296], ["O", 0.3805, 0.4226, 0.0155], ["O", 0.1926, 0.197, 0.3755], ["O", 0.3366, 0.9416, 0.0888], ["Al", 0.912, 0.8186, 0.5699], ["Al", 0.549, 0.9354, 0.841], ["Al", 0.4598, 0.6451, 0.441], ["O", 0.5115, 0.7477, 0.5397], ["Al", 0.2688, 0.6529, 0.7743], ["O", 0.1439, 0.0085, 0.721], ["O", 0.1952, 0.8324, 0.309], ["Zn", 0.3388, 0.8358, 0.9562], ["O", 0.9227, 0.7999, 0.4117], ["O", 0.7718, 0.4937, 0.766], ["O", 0.0177, 0.1907, 0.9332], ["O", 0.4127, 0.0308, 0.3908], ["O", 0.6308, 0.2734, 0.46], ["Al", 0.1988, 0.6867, 0.5296], ["Al", 0.1042, 0.1065, 0.4499], ["O", 0.5399, 0.9051, 0.6939], ["Zn", 0.4487, 0.6482, 0.1558], ["Al", 0.9182, 0.3038, 0.9298], ["Zn", 0.8682, 0.8099, 0.8278], ["Al", 0.5211, 0.6362, 0.6444], ["Zn", 0.316, 0.4019, 0.1659]]}, "structure_after_r2scan": {"lattice_angstrom": [[11.855, -0.02, -0.005], [-0.02, 11.808, -0.173], [-0.005, -0.173, 11.961]], "sites_fractional": [["O", 0.2369, 0.5523, 0.8798], ["O", 0.9774, 0.9427, 0.6009], ["O", 0.041, 0.6717, 0.8335], ["Al", 0.6714, 0.3776, 0.8111], ["Al", 0.9405, 0.1013, 0.2414], ["Zn", 0.3671, 0.2017, 0.386], ["O", 0.9959, 0.891, 0.8892], ["O", 0.7947, 0.0832, 0.267], ["Al", 0.3208, 0.3035, 0.6413], ["O", 0.1777, 0.1824, 0.125], ["Al", 0.1033, 0.792, 0.9042], ["Zn", 0.2941, 0.935, 0.3852], ["O", 0.3937, 0.284, 0.2419], ["Al", 0.5142, 0.2289, 0.1772], ["Zn", 0.4878, 0.6539, 0.8978], ["O", 0.2665, 0.8209, 0.5843], ["Zn", 0.528, 0.3772, 0.5197], ["Zn", 0.2143, 0.8736, 0.1545], ["O", 0.0188, 0.0397, 0.3447], ["Al", 0.8913, 0.4327, 0.7133], ["Al", 0.7764, 0.0345, 0.1226], ["Al", 0.914, 0.3583, 0.3203], ["O", 0.5638, 0.8087, 0.9163], ["Zn", 0.216, 0.5775, 0.32], ["O", 0.7776, 0.3183, 0.2873], ["O", 0.6525, 0.8629, 0.3201], ["Al", 0.7459, 0.0523, 0.766], ["O", 0.6709, 0.1267, 0.6672], ["O", 0.723, 0.9086, 0.0751], ["O", 0.7579, 0.8339, 0.5402], ["O", 0.5995, 0.5243, 0.8839], ["O", 0.9283, 0.0364, 0.1077], ["O", 0.6457, 0.6817, 0.7091], ["O", 0.37, 0.1675, 0.689], ["O", 0.3046, 0.5713, 0.1928], ["Zn", 0.2861, 0.0666, 0.7779], ["O", 0.5657, 0.2841, 0.8785], ["Al", 0.7147, 0.1985, 0.3523], ["Zn", 0.9325, 0.6283, 0.3533], ["Al", 0.1575, 0.2075, 0.9862], ["O", 0.9196, 0.3694, 0.0673], ["O", 0.6189, 0.3407, 0.6732], ["Al", 0.6406, 0.7182, 0.2577], ["Al", 0.7085, 0.2429, 0.5855], ["O", 0.029, 0.1561, 0.5723], ["O", 0.1876, 0.3336, 0.9143], ["O", 0.2364, 0.7883, 0.8311], ["O", 0.6022, 0.3299, 0.1101], ["O", 0.7696, 0.7098, 0.9198], ["Al", 0.9219, 0.2471, 0.5319], ["O", 0.9449, 0.492, 0.2646], ["Zn", 0.5232, 0.2056, 0.7278], ["O", 0.8451, 0.3106, 0.6406], ["O", 0.7443, 0.9017, 0.7588], ["Al", 0.7097, 0.6131, 0.8244], ["Zn", 0.0623, 0.5301, 0.9059], ["O", 0.4875, 0.1419, 0.0504], ["O", 0.4118, 0.9779, 0.8776], ["Zn", 0.5363, 0.4143, 0.9945], ["O", 0.8926, 0.7251, 0.6832], ["O", 0.5133, 0.5364, 0.5304], ["Al", 0.1427, 0.2515, 0.247], ["O", 0.8084, 0.1751, 0.4743], ["O", 0.9812, 0.3989, 0.8301], ["Al", 0.0252, 0.4511, 0.1442], ["O", 0.9816, 0.5171, 0.6391], ["O", 0.6166, 0.6982, 0.116], ["O", 0.9907, 0.2424, 0.2562], ["Al", 0.0278, 0.6532, 0.6852], ["Al", 0.6647, 0.824, 0.6562], ["O", 0.6347, 0.0578, 0.8724], ["O", 0.3837, 0.6897, 0.015], ["Al", 0.3072, 0.4193, 0.888], ["Zn", 0.0921, 0.4499, 0.5308], ["O", 0.9743, 0.3559, 0.4527], ["Zn", 0.7668, 0.3117, 0.1238], ["O", 0.7786, 0.3037, 0.8839], ["Zn", 0.2276, 0.6247, 0.0522], ["Zn", 0.1228, 0.3389, 0.7676], ["O", 0.3603, 0.3895, 0.7568], ["Al", 0.3705, 0.0583, 0.0038], ["Al", 0.0022, 0.0597, 0.6871], ["Al", 0.1384, 0.9036, 0.6072], ["O", 0.1505, 0.3968, 0.2146], ["O", 0.7343, 0.1564, 0.0543], ["O", 0.1849, 0.6115, 0.6586], ["O", 0.591, 0.1468, 0.2718], ["Zn", 0.5554, 0.9952, 0.32], ["O", 0.1738, 0.338, 0.6232], ["O", 0.3814, 0.3103, 0.5093], ["O", 0.5142, 0.6597, 0.3068], ["Al", 0.6155, 0.1766, 0.9687], ["Al", 0.7701, 0.813, 0.3964], ["O", 0.4156, 0.651, 0.7461], ["Al", 0.6752, 0.786, 0.0129], ["Zn", 0.0549, 0.8839, 0.3659], ["O", 0.0782, 0.5521, 0.0602], ["O", 0.7647, 0.6782, 0.3277], ["O", 0.3149, 0.6418, 0.4433], ["Zn", 0.9656, 0.0376, 0.9483], ["O", 0.1539, 0.7789, 0.0399], ["Zn", 0.4119, 0.8545, 0.621], ["O", 0.8908, 0.0845, 0.7794], ["O", 0.1703, 0.9825, 0.4863], ["O", 0.1025, 0.5907, 0.433], ["O", 0.0698, 0.762, 0.5775], ["O", 0.2559, 0.1138, 0.9308], ["O", 0.3799, 0.4241, 0.0144], ["O", 0.1925, 0.198, 0.3741], ["O", 0.3376, 0.945, 0.0878], ["Al", 0.9129, 0.8146, 0.5707], ["Al", 0.5498, 0.9347, 0.8421], ["Al", 0.4609, 0.6428, 0.4402], ["O", 0.5126, 0.7451, 0.5428], ["Al", 0.2685, 0.6501, 0.7748], ["O", 0.1425, 0.0102, 0.7183], ["O", 0.1947, 0.8344, 0.3039], ["Zn", 0.3413, 0.8365, 0.9558], ["O", 0.9238, 0.797, 0.412], ["O", 0.7721, 0.4929, 0.769], ["O", 0.0169, 0.1925, 0.9361], ["O", 0.4132, 0.0331, 0.3819], ["O", 0.6295, 0.2682, 0.462], ["Al", 0.1999, 0.6837, 0.5299], ["Al", 0.1054, 0.1075, 0.4487], ["O", 0.5402, 0.9031, 0.6961], ["Zn", 0.4456, 0.6519, 0.1566], ["Al", 0.9162, 0.3045, 0.9316], ["Zn", 0.8669, 0.8105, 0.8279], ["Al", 0.5203, 0.6329, 0.6439], ["Zn", 0.3167, 0.4031, 0.1638]]}, "run_times": ["r²SCAN and HSE06 on the channel's crystal in our DFT code (8 atoms): 8 s on 16 vCPUs (Intel Xeon).", "melt, quench and vibrations of the glass with PET-MAD, 6 runs (131 atoms): 1,614 to 3,721 s each on 4 vCPUs (AMD EPYC, Intel Xeon).", "r²SCAN relaxation of the glass in our DFT code, 6 runs (131 atoms): 210 to 598 s each on 16 vCPUs (AMD EPYC, Intel Xeon).", "levels of the glass in our DFT code, once with HSE06 and twice with dielectric-dependent PBE0, 6 runs (131 atoms): 362 to 764 s each on 16 vCPUs (AMD EPYC, Intel Xeon).", "melt and quench of the insulator on the channel with PET-MAD, 10 runs (302 atoms): 1,269 to 4,414 s each on 16 vCPUs (AMD EPYC).", "r²SCAN relaxation of the stack in our DFT code, 10 runs (398 atoms): 217 to 685 s each on 16 vCPUs (Intel Xeon)."]}